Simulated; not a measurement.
{"formula": "FeNi", "space_group": "P6_3/mmc", "property": "orbital make-up of the electronic states", "method": {"name": "r²SCAN, with Löwdin's projections of the states", "program": "our DFT code", "known_error": "In our tests on 61 crystals, our DFT code and VASP agreed within 0.05 eV on a centre and 1 point on a share nine times in ten, but another choice of orbitals often changes a share by 10 to 60% of itself, and typically moves a centre by 0.1 eV, or by 0.3 for an early metal's d and 0.7 for a metal's p."}, "notes": ["Our DFT code projects the states on free atoms' orbitals, made orthogonal by Löwdin's method, and our own script averages over energy, so counts and shares are approximate.", "A shell's centre is the mean energy of the middle 80% of its filled states, over all its element's atoms, and its marks are the means around their 10% and 90% points. Its count includes its share of the bonds, so a formally empty shell has one too.", "Energies are from the Fermi level, and states are counted down to −12 eV. A shell may have gaps between its marks, so its centre is a mean and needn't be a level. Weight in a distant band can pull a mark far out, and the centre too.", "Densities of states are of both spins, and are converged to about 5%, except beside narrow peaks and in dips. Those at the Fermi level are averaged over about 0.1 eV, so beside a steep edge they take in its tail.", "The rest of the states lies in shells that aren't named, such as most elements' outer s, or in no orbital, as between the atoms. Most metals' empty p shells aren't projected on, so their neighbours' counts and shares take in part of that weight.", "The remaining notes are on the crystal's structure and ground state.", "r²SCAN puts the magnetic metals Cr, Fe and Co too low in energy beside many of their compounds, so one that has been made can seem unstable, most of all where that element is among its competing phases.", "r²SCAN can give a metal moments that are too large, or that the real one lacks, and can choose the wrong order."], "caution": "The crystal's structure or ground state is in some doubt; see the notes after the results.", "structure": {"cell": {"a": 2.515, "c": 8.183}, "sites": [["Fe", "2a", 0, 0, 0], ["Ni", "2c", "1/3", "2/3", 0.25]], "relaxed_in": "r²SCAN", "starting_structure": "a calculated one from the Alexandria database"}, "values": {"filled_shells": {"Fe 3d": {"electrons_per_atom": 6.7, "centre_eV": -2.88, "lower_mark_eV": -5.0, "upper_mark_eV": -0.8}, "Ni 3d": {"electrons_per_atom": 8.8, "centre_eV": -2.36, "lower_mark_eV": -4.2, "upper_mark_eV": -0.9}}, "states_at_the_fermi_level_per_eV_per_atom": 0.93, "mean_states_per_eV_per_atom_in_ranges_from_the_fermi_level": {"−1.5 to 0 eV": 1.4, "−0.3 to 0 eV": 1.08, "0 to 0.3 eV": 0.79, "0 to 1.5 eV": 0.78}, "shares_at_the_fermi_level_percent": {"Fe 3d": 46, "Ni 3d": 40, "the rest": 15}, "states_at_the_fermi_level_per_eV_per_atom_of_its_element": {"Fe 3d": 0.85, "Ni 3d": 0.74}}, "ground_state": {"method": "r²SCAN", "program": "our DFT code", "energy_above_hull_meV_per_atom": 116, "magnetic_order": "ferromagnetic"}, "notes_on_the_results": {"notes": ["Within 1.5 eV of the Fermi level the density of states, per eV and atom and averaged over about 0.1 eV, is highest (2.92) at −1.30 eV. Within 1.5 eV of the Fermi level it is lowest (0.54) at +0.95 eV.", "The remaining notes are on the crystal's structure and ground state.", "The crystal lies 116 meV per atom above another structure of this formula, a measured one (COD 9010017) in space group P4/mmm."]}, "run_times": {"this_property": ["Our DFT code, r²SCAN single point with density of states (4 atoms, 1,280 k-points, 7,200-point k-mesh for the density of states, spin-polarised): 65 s on 4 vCPUs (Intel Xeon)."]}}